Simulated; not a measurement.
{"formula": "AgMgGaSe3", "space_group": "Cm", "property": "point defect", "of": {"defect": "Ga on Mg's site"}, "method": {"name": "HSE06 supercell at one k-point, with the atoms held where r²SCAN+rVV10 left them after a search in PBEsol, and corrected for its size", "program": "VASP 6.6.1, with our DFT code for the band gap and the permittivities, and pydefect 0.10.1 for the correction", "known_error": "This sort of defect wasn't checked systematically, but donors' levels deeper than 0.1 eV were 0.3 eV from measured ones on average, and anion vacancies' 0.5 eV."}, "notes": ["Charges from +1 to −1 were calculated, in a supercell of 48 atoms whose images lie 10.1 Å apart. There, at one mean-value k-point, away from Γ, VASP relaxed twelve defect structures with PBEsol, and then, with r²SCAN+rVV10, the best at each charge that the defect held. A relaxation stops, often at its first step in the second functional, once it is predicted to gain under 4 meV more in the first or 8 meV in the second, and that gain is counted. One that runs out of steps may have up to 50 meV left. The size correction (after Kumagai and Oba) uses a static permittivity of 8.3 to 9.9 by axis.", "Only the nearest neighbours are listed, so longer bonds may be left out.", "A shallow level's depth isn't the hybrid's own, since the model takes its mass and permittivity from the study in r²SCAN.", "The remaining notes are on the crystal's structure and ground state.", "r²SCAN+rVV10 puts Cu's and Ag's filled d levels too high, so such a compound's gap is typically 0.6 to 1.1 eV too narrow, and can close."], "structure": {"cell": {"a": 13.7, "b": 4.051, "c": 6.013, "beta": 115.65}, "sites": [["Ag", "2a", 0, 0, 0], ["Mg", "2a", 0.3271, 0, 0.3167], ["Ga", "2a", 0.6588, 0, 0.6695], ["Se", "2a", 0.1665, 0, 0.4377], ["Se", "2a", 0.4977, 0, 0.7179], ["Se", "2a", 0.8182, 0, 0.0538]], "relaxed_in": "r²SCAN+rVV10", "starting_structure": "a calculated one, made by putting other elements into a structure from the Materials Project or the Crystallography Open Database and relaxing it with the learned potential PET-OMat"}, "values": {"host_band_gap_eV": 1.3, "stable_charges": [1, 0], "transition_levels": [{"charges": "+1/0", "above_valence_band_eV": 1.27, "below_conduction_band_eV": 0.03, "kind": "shallow donor"}]}, "ground_state": {"method": "r²SCAN+rVV10", "program": "our DFT code", "energy_above_hull_meV_per_atom": 37, "magnetic_order": "none"}, "notes_on_the_results": {"notes": ["VASP then ran HSE06 on three of the defect's structures and on the perfect cell, with the atoms held. Those are the states that were stable in r²SCAN or might become so, and the hybrid hasn't tested any other charge. The valence-band top is the perfect cell's highest level, moved by r²SCAN's step from its k-point to the true top, and the gap of 1.3 eV is HSE06's by our DFT code.", "As the Fermi level rises through the gap, the defect's charge goes from +1 to 0. (+1/0) is shallow: no deeper state of its electron was found, and a hydrogen-like model with a calculated band mass of 0.16 free-electron masses binds it by roughly 0.028 eV. No negative state was found to be stable in the gap.", "Counting from the valence-band top, the study from r²SCAN+rVV10's energies, in the same gap, has (+1/0) shallow, about 0.028 eV from the conduction-band bottom by a hydrogen-like model.", "At a charge of +1, it has 4 Se at 2.43 to 2.49 Å, where Mg had 4 Se at 2.53 to 2.60 Å."]}, "run_times": {"this_property": ["Our DFT code, r²SCAN single point, 2 runs (6 atoms): 11 s (64 k-points) and 38 s (243 k-points) on 4 vCPUs (Intel Xeon).", "Our DFT code, r²SCAN single point with band energies, 3 runs (6 atoms): from 9 s (135 k-points, bands at 4 k-points) to 66 s (144 k-points, bands at 283 k-points) on 4 vCPUs, summing to 85 s.", "Our DFT code, HSE06 single point with band energies (6 atoms, 135 k-points, bands at 2 k-points): 62 s on 16 vCPUs (AMD EPYC).", "Our DFT code, r²SCAN DFPT Γ-point phonons, permittivity and Born charges with their ground state (6 atoms, 144 k-points, further k-points of its own for the field's response): 1.7 min on 4 vCPUs (AMD EPYC 9R45).", "pydefect, finite-size charge corrections, 19 runs: 2 to 3 s each on 4 vCPUs, summing to 45 s.", "Its runs, timed or not, include those on the perfect crystal, and the semilocal search for the defect's structures."]}}